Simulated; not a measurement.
{"series": "The ions of TaCl₅₋ₙ(OEt)ₙ, in the gas", "what_changes": "the number of Cl ligands that OEt replaces, n", "about": "These values are gathered from the members' own records, and the series may have further members that aren't given here. A pair of members is compared in the methods that have both. The methods disagree on it if two put it in opposite orders, each by more than any stated margin, and it's otherwise too close to tell if one is within that margin. Signs are counted likewise. A percentage is null where the mean size is within the margin. Agreement between methods doesn't show that they're right.", "quantities": [{"quantity": "the vertical ionisation energy, in eV", "methods_and_checks": ["Single points in PySCF, in a triple-zeta basis with diffuse functions (quadruple zeta for CCSD(T)), on ωB97X-D3(BJ) structures, with a shared spin–orbit shift and, unless the value is vertical, zero-point energy. A member may never have been made. The check that follows covers only the members that are marked as within it. On 24 measured vertical ionisation energies of transition metals' compounds (d⁰ and d¹⁰ halides and oxides, metallocenes and two carbonyls), ωB97M-V is off by a mean of 0.22 eV (2.3%), which passes the limit of 5% that was set beforehand, as do its trends."], "members": [{"member": "TaCl5", "ωB97M-V": 11.37, "PBE0-D3(BJ)": 10.91, "r²SCAN-D4": 10.59, "B2GP-PLYP-D3(BJ)": 11.3, "CCSD(T)": 11.32}, {"member": "TaCl4(OEt)", "ωB97M-V": 10.88, "PBE0-D3(BJ)": 10.37, "r²SCAN-D4": 10.05, "B2GP-PLYP-D3(BJ)": 10.79}, {"member": "Ta(OEt)5", "ωB97M-V": 9.51, "PBE0-D3(BJ)": 8.99, "r²SCAN-D4": 8.5, "B2GP-PLYP-D3(BJ)": 9.57}], "agreement": {"margin": 0.05, "all methods": {"on_each_member's_sign": {"agree": 3, "disagree": 0}, "on_each_pair's_order": {"agree": 3, "disagree": 0}}, "PBE0-D3(BJ) against ωB97M-V": {"on_each_member's_sign": {"agree": 3, "disagree": 0}, "on_each_pair's_order": {"agree": 3, "disagree": 0}, "mean_difference": -0.497, "mean_absolute_difference_as_percent_of_the_mean_size": 4.7, "mean_absolute_difference_in_changes_between_members_as_percent_of_their_mean_size": 3.2}, "r²SCAN-D4 against ωB97M-V": {"on_each_member's_sign": {"agree": 3, "disagree": 0}, "on_each_pair's_order": {"agree": 3, "disagree": 0}, "mean_difference": -0.873, "mean_absolute_difference_as_percent_of_the_mean_size": 8.2, "mean_absolute_difference_in_changes_between_members_as_percent_of_their_mean_size": 12.4}, "B2GP-PLYP-D3(BJ) against ωB97M-V": {"on_each_member's_sign": {"agree": 3, "disagree": 0}, "on_each_pair's_order": {"agree": 3, "disagree": 0}, "mean_difference": -0.0333, "mean_absolute_difference_as_percent_of_the_mean_size": 0.7, "mean_absolute_difference_in_changes_between_members_as_percent_of_their_mean_size": 8.1}}}, {"quantity": "the adiabatic ionisation energy, in eV", "methods_and_checks": ["Single points in PySCF, in a triple-zeta basis with diffuse functions (quadruple zeta for CCSD(T)), on ωB97X-D3(BJ) structures, with a shared spin–orbit shift and, unless the value is vertical, zero-point energy. A member may never have been made. Each ion has the lowest form that any start reached. Other isomers weren't searched for, and may lie lower. The check that follows covers only the members that are marked as within it. On 23 measured adiabatic ionisation energies of transition metals' compounds (small oxides, carbonyls, Cp compounds and three monofluorides), ωB97M-V is off by a mean of 0.22 eV (2.9%), which passes the limit of 5% that was set beforehand, as do its trends."], "members": [{"member": "TaCl5", "ωB97M-V": 10.29, "PBE0-D3(BJ)": 10.12, "r²SCAN-D4": 10.08, "B2GP-PLYP-D3(BJ)": 10.24, "CCSD(T)": 10.32}, {"member": "TaCl4(OEt)", "ωB97M-V": 9.72, "PBE0-D3(BJ)": 9.54, "r²SCAN-D4": 9.5, "B2GP-PLYP-D3(BJ)": 9.65}, {"member": "Ta(OEt)5", "ωB97M-V": 8.05, "PBE0-D3(BJ)": 7.86, "r²SCAN-D4": 7.83, "B2GP-PLYP-D3(BJ)": 8.08}], "agreement": {"margin": 0.05, "all methods": {"on_each_member's_sign": {"agree": 3, "disagree": 0}, "on_each_pair's_order": {"agree": 3, "disagree": 0}}, "PBE0-D3(BJ) against ωB97M-V": {"on_each_member's_sign": {"agree": 3, "disagree": 0}, "on_each_pair's_order": {"agree": 3, "disagree": 0}, "mean_difference": -0.18, "mean_absolute_difference_as_percent_of_the_mean_size": 1.9, "mean_absolute_difference_in_changes_between_members_as_percent_of_their_mean_size": 0.9}, "r²SCAN-D4 against ωB97M-V": {"on_each_member's_sign": {"agree": 3, "disagree": 0}, "on_each_pair's_order": {"agree": 3, "disagree": 0}, "mean_difference": -0.217, "mean_absolute_difference_as_percent_of_the_mean_size": 2.3, "mean_absolute_difference_in_changes_between_members_as_percent_of_their_mean_size": 0.4}, "B2GP-PLYP-D3(BJ) against ωB97M-V": {"on_each_member's_sign": {"agree": 3, "disagree": 0}, "on_each_pair's_order": {"agree": 3, "disagree": 0}, "mean_difference": -0.03, "mean_absolute_difference_as_percent_of_the_mean_size": 0.5, "mean_absolute_difference_in_changes_between_members_as_percent_of_their_mean_size": 4.5}}}, {"quantity": "the adiabatic electron affinity, in eV", "methods_and_checks": ["Single points in PySCF, in a triple-zeta basis with diffuse functions (quadruple zeta for CCSD(T)), on ωB97X-D3(BJ) structures, with a shared spin–orbit shift and, unless the value is vertical, zero-point energy. A member may never have been made. Each ion has the lowest form that any start reached. Other isomers weren't searched for, and may lie lower. The check that follows covers only the members that are marked as within it. On 36 measured adiabatic electron affinities of transition metals' compounds (mostly oxides and carbonyls, with only two halides), ωB97M-V is off by a mean of 0.20 eV (9.8%), which passes the limit of 12% that was set beforehand, as do its trends."], "members": [{"member": "TaCl5", "ωB97M-V": 2.74, "PBE0-D3(BJ)": 2.5, "r²SCAN-D4": 2.35, "B2GP-PLYP-D3(BJ)": 2.47, "CCSD(T)": 2.59}, {"member": "TaCl4(OEt)", "ωB97M-V": 2.25, "PBE0-D3(BJ)": 2.01, "r²SCAN-D4": 1.87, "B2GP-PLYP-D3(BJ)": 1.97}, {"member": "Ta(OEt)5", "note": "In ωB97M-V the anion lies above the neutral and a free electron, so it's at best metastable.", "ωB97M-V": -0.07, "PBE0-D3(BJ)": -0.24, "r²SCAN-D4": -0.31, "B2GP-PLYP-D3(BJ)": -0.33}], "agreement": {"margin": 0.05, "all methods": {"on_each_member's_sign": {"agree": 3, "disagree": 0}, "on_each_pair's_order": {"agree": 3, "disagree": 0}}, "PBE0-D3(BJ) against ωB97M-V": {"on_each_member's_sign": {"agree": 3, "disagree": 0}, "on_each_pair's_order": {"agree": 3, "disagree": 0}, "mean_difference": -0.217, "mean_absolute_difference_as_percent_of_the_mean_size": 12.8, "mean_absolute_difference_in_changes_between_members_as_percent_of_their_mean_size": 2.5}, "r²SCAN-D4 against ωB97M-V": {"on_each_member's_sign": {"agree": 3, "disagree": 0}, "on_each_pair's_order": {"agree": 3, "disagree": 0}, "mean_difference": -0.337, "mean_absolute_difference_as_percent_of_the_mean_size": 20.0, "mean_absolute_difference_in_changes_between_members_as_percent_of_their_mean_size": 5.3}, "B2GP-PLYP-D3(BJ) against ωB97M-V": {"on_each_member's_sign": {"agree": 3, "disagree": 0}, "on_each_pair's_order": {"agree": 3, "disagree": 0}, "mean_difference": -0.27, "mean_absolute_difference_as_percent_of_the_mean_size": 16.0, "mean_absolute_difference_in_changes_between_members_as_percent_of_their_mean_size": 0.7}}}, {"quantity": "the peak of the total cross section for ionisation by electrons, in Å²", "methods_and_checks": ["The binary-encounter-Bethe (BEB) model, on PySCF's Hartree–Fock orbitals with its threshold moved to DFT's ionisation energy, or on G₀W₀'s levels from ωB97X-D3(BJ). Both have core potentials beyond Ne. On 1 measured peak cross section of a transition metal's compound, BEB on Hartree–Fock's levels is off by 0.30 Å² (2.0%), but that is too few to judge."], "members": [{"member": "TaCl5", "BEB on Hartree–Fock's levels": 18.2, "BEB on G₀W₀'s levels": 21.0}, {"member": "TaCl4(OEt)", "BEB on Hartree–Fock's levels": 21.7, "BEB on G₀W₀'s levels": 25.3}, {"member": "Ta(OEt)5", "BEB on Hartree–Fock's levels": 38.0, "BEB on G₀W₀'s levels": 43.9}], "agreement": {"BEB on G₀W₀'s levels against BEB on Hartree–Fock's levels": {"on_each_member's_sign": {"agree": 3, "disagree": 0}, "on_each_pair's_order": {"agree": 3, "disagree": 0}, "mean_difference": 4.1, "mean_absolute_difference_as_percent_of_the_mean_size": 15.8, "mean_absolute_difference_in_changes_between_members_as_percent_of_their_mean_size": 15.7}}}, {"quantity": "the mean static electronic polarisability, in Å³", "methods_and_checks": ["ωB97M-V without its VV10 term, in PySCF, with all electrons in x2c-TZVPPall and diffuse functions. The polarisability is the electronic part alone, from the dipole in small static fields. The check that follows covers only the members that are marked as within it. On 16 measured polarisabilities (of hydrides, halides, three metallocenes and OsO4), ωB97M-V is off by a mean of 0.31 Å³ (3.6%), which passes the limit of 6% that was set beforehand, as do its trends."], "members": [{"member": "TaCl5", "ωB97M-V": 17.2}, {"member": "TaCl4(OEt)", "ωB97M-V": 19.5}, {"member": "Ta(OEt)5", "ωB97M-V": 28.7}]}]}